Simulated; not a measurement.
{"formula": "UPu2HfN4", "space_group": "P2/m", "property": "magnetic ground state among collinear orders", "method": {"name": "r²SCAN", "program": "dft", "known_error": "On compounds of Ce, Yb and the actinides in our tests, it told rightly whether a magnet has a net moment or is an antiferromagnet in 29 of 41, and gave moments to 30 of 43 that have no magnetic order."}, "notes": ["The moments are spins alone, and a site's is that within a sphere whose radius is about 0.4 of its atom's shortest bond.", "A label such as Pu1 counts that element's sites, in the structure's order.", "The values with spin–orbit coupling rest on a further run, with no atom moved and the spins started along c. All the others leave it out. A small change in an actinide's spin doesn't show that the coupling matters little.", "The polarisation is averaged over about 0.1 eV.", "A partly filled 5f shell has several states in r²SCAN, and a calculation can end in one that is up to 0.1 eV per atom above the lowest, with another gap and another ranking of the magnetic orders. In our tests, r²SCAN's volumes for metals with moments on uranium, plutonium or americium ran from 6% too small to 15% too large. In our tests against measurement, r²SCAN bound U₂N₃ too strongly, by 0.12 to 0.15 eV per atom, though it had UN's formation energy right.", "The moments on uranium and plutonium are the spins alone, without the orbital moment, which opposes the spin and is usually as large or larger. The real moments on uranium and plutonium, and their order, may be quite different, and in many such metals they vanish. With five 5f electrons plutonium's real moment is about 1 μB at most, and with six it is zero, so a larger spin here doesn't mean a larger real moment.", "The fillings of the 5f orbitals in these states weren't compared, so some of the difference between them may not be a coupling of the spins.", "r²SCAN can give a metal moments that are too large, or that the real one lacks, and can choose the wrong order."], "caution": "Some of these results are doubtful; see the notes after them.", "structure": {"cell": {"a": 5.86, "b": 3.368, "c": 6.023, "beta": 108.13}, "sites": [["U", "1a", 0, 0, 0], ["Pu", "1f", 0, 0.5, 0.5], ["Pu", "1g", 0.5, 0, 0.5], ["Hf", "1e", 0.5, 0.5, 0], ["N", "2m", 0.2698, 0, 0.79], ["N", "2n", 0.2521, 0.5, 0.2168]], "relaxed_in": "r²SCAN", "starting_structure": "a calculated one from the Alexandria database"}, "values": {"magnetic_order": "ferrimagnetic", "kind_of_order_is_decided_in_this_method": true, "net_moment_μB_per_formula_unit": 9.64, "magnetisation_T": 0.99, "site_moments_μB": {"U": -0.78, "Pu1": 4.6, "Pu2": 4.41, "N1": -0.05, "N2": -0.05}, "spin_polarisation_at_fermi_level_percent": 20, "with_spin_orbit": {"sizes_of_spin_moments_μB": {"U": 0.39, "Pu": {"from": 4.17, "to": 4.35}}, "net_spin_moment_μB_per_formula_unit": 9.59}, "without_it_on_the_same_k_points": {"sizes_of_spin_moments_μB": {"U": 0.78, "Pu": {"from": 4.42, "to": 4.6}}, "net_spin_moment_μB_per_formula_unit": 9.69}, "list_of_orders": [{"order": "parallel spins on Pu1 and Pu2 with U opposed", "energy_meV_per_magnetic_atom": 0}, {"order": "spins opposed in none of the Pu1–Pu1 pairs at 3.37 Å, none of the Pu2–Pu2 pairs at 3.37 Å, half of the Pu1–Pu2 pairs at 3.38 Å and all of the Pu1–Pu1 pairs at 6.02 Å", "energy_meV_per_magnetic_atom": 25}, {"order": "spins opposed in none of the Pu1–Pu1 pairs at 3.37 Å, none of the Pu2–Pu2 pairs at 3.37 Å, half of the Pu1–Pu2 pairs at 3.38 Å and none of the Pu1–Pu1 pairs at 6.02 Å (0.6 μB on U)", "energy_meV_per_magnetic_atom": 32}, {"order": "spins opposed in all of the Pu1–Pu1 pairs at 3.37 Å, all of the Pu2–Pu2 pairs at 3.37 Å, half of the Pu1–Pu2 pairs at 3.38 Å and all of the Pu1–Pu1 pairs at 6.02 Å", "energy_meV_per_magnetic_atom": 61}]}, "ground_state": {"method": "r²SCAN", "program": "dft", "energy_above_hull_meV_per_atom": 4}, "notes_on_the_results": {"notes": ["By their coarse meshes of k-points, the list's energies can be several meV off.", "Spins are parallel out to 3.38 Å, and opposed in all of the Pu1–U pairs at 3.45 Å and in all of the Pu2–U pairs at 3.49 Å. The pairs that N bridges at over 140° are Pu–N–U at 4.81 Å (170°) and 4.85 Å (171°), all opposed.", "This is the lowest state found from 12 collinear starts. The list's distances and energies, per U or Pu atom, are from rougher runs with fewer k-points, on the structure relaxed from parallel spins. With the two compared states relaxed and with the full k-points, the best other state of short period whose large spins aren't parallel (spins opposed in all of the Pu1–Pu1 pairs at 3.37 Å, all of Pu2–Pu2 at 3.37 Å, half of Pu1–Pu2 at 3.38 Å and all of Pu1–Pu1 at 6.02 Å) lies 56 meV per U or Pu atom higher. An order that turns over less often, as with two layers up and two down, or unevenly, as with one spin in four, lies closer to parallel spins, at +21 meV per U or Pu atom with the full k-points, but isn't counted as the best other state. At least one more order whose period is longer than the shortest in its direction lies closer too, and isn't counted either. The list leaves out further states, from +34 up.", "It isn't a half-metal: the majority spin has a gap of 0.18 eV, but the Fermi level lies 0.23 eV below it. DFT can miss strong correlation in the 5f bands of uranium and plutonium, so the real states at the Fermi level may be quite different."]}}